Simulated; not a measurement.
{"formula": "BaPd(IO3)4", "space_group": "P1", "property": "relaxed structure and ground state", "method": {"name": "rVV10", "program": "VASP 6.6.1", "in_general": "The crystal is relaxed with density functional theory in VASP, a plane-wave PAW code, using rVV10, a nonlocal van der Waals functional, with spin. DFT starts from a learned potential's guess (PET-MAD or PET-OMat) where that lies near the starting structure, and from the starting structure too where the guess goes far. A few collinear magnetic orders are tried wherever a moment survives, and the relaxation keeps the starting symmetry unless such an order lowers it. All this is at 0 K, for perfectly ordered crystals, without zero-point energy, spin–orbit coupling or a Hubbard U. VASP gives the energies, forces and stresses, and our own optimiser moves the atoms and the cell, with the stress corrected for the finite cutoff."}, "values": {"volume_Å3_per_atom": 16.66, "density_g_per_cm3": 5.22, "formation_energy_eV_per_atom": -0.816, "band_gap_eV": 1.85, "least_direct_gap_eV": 1.92, "magnetic_order": "none"}, "structure": {"cell": {"a": 5.749, "b": 7.364, "c": 8.118, "alpha": 105.54, "beta": 94.07, "gamma": 112.57}, "sites": [["Ba", "1a", 0.0042, 0.0011, -0.0041], ["Pd", "1a", 0.2007, 0.9969, 0.4757], ["I", "1a", 0.3004, 0.6869, 0.6846], ["I", "1a", 0.3121, 0.6467, 0.1716], ["I", "1a", 0.614, 0.3433, 0.8468], ["I", "1a", 0.6843, 0.3088, 0.3417], ["O", "1a", 0.0269, 0.3936, 0.0954], ["O", "1a", 0.0598, 0.7705, 0.5891], ["O", "1a", 0.0989, 0.7901, 0.2326], ["O", "1a", 0.1627, 0.6873, 0.8848], ["O", "1a", 0.2746, 0.2074, 0.7141], ["O", "1a", 0.3317, 0.2223, 0.3594], ["O", "1a", 0.4383, 0.6515, 0.3883], ["O", "1a", 0.4878, 0.3215, 0.0492], ["O", "1a", 0.5764, 0.9446, 0.7731], ["O", "1a", 0.6292, 0.6044, 0.8722], ["O", "1a", 0.6769, 0.0549, 0.2208], ["O", "1a", 0.8222, 0.3316, 0.5636]], "relaxed_in": "rVV10", "starting_structure": "a measured one from the Crystallography Open Database", "before_relaxation": {"space_group": "P1", "cell": {"a": 5.753, "b": 7.33, "c": 8.119, "alpha": 105.49, "beta": 94.39, "gamma": 112.42}, "sites": [["Ba", "1a", 0, 0, 0], ["Pd", "1a", 0.2128, 0.9973, 0.4757], ["I", "1a", 0.2985, 0.6913, 0.6889], ["I", "1a", 0.3077, 0.6441, 0.1756], ["I", "1a", 0.6072, 0.3428, 0.8489], ["I", "1a", 0.6821, 0.307, 0.3455], ["O", "1a", 0.0314, 0.3975, 0.0949], ["O", "1a", 0.0744, 0.7745, 0.5884], ["O", "1a", 0.1074, 0.7906, 0.2329], ["O", "1a", 0.1694, 0.6942, 0.8845], ["O", "1a", 0.2884, 0.212, 0.7066], ["O", "1a", 0.3424, 0.2166, 0.3568], ["O", "1a", 0.4244, 0.6466, 0.3865], ["O", "1a", 0.4844, 0.3097, 0.0453], ["O", "1a", 0.5784, 0.938, 0.7711], ["O", "1a", 0.6264, 0.6029, 0.8772], ["O", "1a", 0.6944, 0.0628, 0.227], ["O", "1a", 0.8134, 0.3406, 0.5641]]}}, "measured": ["Measured at an unlisted temperature: a = 5.753 Å, b = 7.330 Å, c = 8.119 Å, α = 105.49°, β = 94.39° and γ = 112.42° (Sun et al., Inorganic Chemistry, 2010; COD 4316840). The relaxed volume is 0.3% larger. In the measured cell, the relaxed fractional coordinates put every atom within 0.11 Å of its measured place."], "notes_on_the_results": {"notes": ["Relaxed BaPd(IO₃)₄: space group P1, 18 atoms in the primitive cell, 16.66 Å³ per atom, 5.22 g/cm³", "Neighbours: Ba has 10 O at 2.73 to 3.38 Å [2 more O at 3.97 to 3.99 Å]. Pd has 4 O (2 at 2.02, 1 at 2.04 and 1 at 2.05 Å) [PdO₄ square, angles 86 to 93°]. I1, I2, I3 and I4 have 3 O at 1.84 to 1.91 Å [IO₃ trigonal pyramid]. O1, O4, O8, O9, O10 and O11 have 1 I at 1.84 to 1.86 Å and 1 Ba at 2.73 to 2.78 Å. O2, O5 and O6 have 1 I at 1.90 to 1.91 Å, 1 Pd at 2.02 to 2.05 Å (I–O–Pd 114 to 119°) and 1 Ba at 3.03 to 3.38 Å. O3 has 1 I at 1.91 Å, 1 Pd at 2.02 Å (I–O–Pd 117°) and 1 Ba at 2.92 Å. O7 and O12 have 1 I at 1.84 to 1.85 Å. The shortest Ba–Pd distance is 3.99 Å.", "Formation energy: −0.816 eV per atom, from bcc Ba (space group Im-3m), fcc Pd (space group Fm-3m, ferromagnetic in rVV10, unlike the real metal), solid I₂ (space group Cmce) and O₂ molecules.", "Magnetism: no moments survive from a start with parallel spins.", "Band gap (rVV10): 1.85 eV, indirect, from the zone-boundary point k = (0, 0, 0.5) to a point near k = (0.1, 0.35, −0.32). The least direct gap is 1.92 eV, at the zone-boundary point k = (0.5, 0, −0.5). Here k is in the reciprocal axes of the conventional cell."]}, "run_times": {"this_calculation": ["VASP, rVV10 single point, 2 runs (18 atoms): 73 s (18 k-points, spin-polarised, light settings) and 3.1 min (72 k-points) on 32 vCPUs (AMD EPYC).", "The learned potential PET-OMat, finite-difference Hessian to precondition DFT's relaxation (18 atoms): 16 s on 4 vCPUs (AMD EPYC).", "VASP, rVV10 relaxation (18 atoms, 18 k-points, 5 steps): 3.5 min on 32 vCPUs (AMD EPYC).", "VASP, rVV10 single point with band energies (18 atoms, 36 k-points, bands at 246 k-points): 5.5 min on 32 vCPUs (AMD EPYC).", "Together these used 7.2 vCPU-hours."]}}